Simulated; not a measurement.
{"formula": "Sc2AlGe", "space_group": "P2_1/m", "property": "relaxed structure and formation energy", "method": {"name": "r²SCAN", "program": "dft", "known_error": "On alloys and other crystals with few anions or none in our tests, it missed measured formation enthalpies by 0.05 eV per atom and volumes by 1.5% on average. Its competing phases and elements may have used any of our builds. Put on one zero, their energies agreed within 0.13 meV per atom in nine of ten, but about one magnetic run in fifty ended in another state."}, "notes": ["A learned potential took the relaxation's first steps, and DFT finished it. No distortion of lower symmetry was looked for, except any that an order of spins or orbitals brings, so the crystal may be unstable against one.", "The hull is built from a list of measured and predicted phases of these elements, in the same method. Most of those were relaxed by a learned potential and then loosely by DFT, which in a few left the potential's cell as it was.", "In our tests the cohesive energies of 22 transition metals missed by 0.4 eV per atom on average, and a compound carries its elements' errors in proportion.", "The states at the Fermi level are averaged over about 0.1 eV.", "A label such as Sc1 counts that element's sites, in the structure's order.", "The formation energy is relative to hcp Sc (ferromagnetic in r²SCAN, unlike the real metal; the moments lower that metal by about 40 meV per Sc atom), fcc Al and diamond Ge.", "Our list of phases has no other structure of this formula, so none was compared."], "structure": {"cell": {"a": 5.51, "b": 3.82, "c": 7.972, "beta": 107.43}, "sites": [["Sc", "2e", 0.1939, 0.25, 0.4235], ["Sc", "2e", 0.7145, 0.25, 0.9352], ["Al", "2e", 0.6238, 0.25, 0.2925], ["Ge", "2e", 0.1327, 0.25, 0.7944]], "relaxed_in": "r²SCAN", "before_relaxation": {"source": "a calculated one from the Alexandria database", "space_group": "P2_1/m", "cell": {"a": 5.528, "b": 3.839, "c": 7.975, "beta": 107.65}, "sites": [["Sc", "2e", 0.1945, 0.25, 0.4232], ["Sc", "2e", 0.7148, 0.25, 0.9345], ["Al", "2e", 0.6225, 0.25, 0.2934], ["Ge", "2e", 0.1323, 0.25, 0.7945]]}}, "values": {"formation_energy_eV_per_atom": -0.695, "energy_above_hull_meV_per_atom": 83, "cohesive_energy_eV_per_atom": 4.58, "band_gap_eV": 0.0, "states_at_fermi_level_per_eV_per_atom": 0.6, "unenhanced_sommerfeld_coefficient_mJ_per_K2_per_mol_of_atoms": 1.41, "density_g_per_cm3": 3.93, "volume_Å3_per_atom": 20.01, "magnetic_order": "none", "dimensions_of_bonding": 3, "is_polar": false, "nearest_neighbours_Å": {"Al–Ge": 2.55, "Sc–Ge": 2.81}, "neighbours": {"Sc1": "3 Ge (2 at 2.83 and 1 at 3.08 Å), 4 Al (1 at 2.86, 2 at 2.90 and 1 at 3.00 Å) and 4 Sc (2 at 3.36 and 2 at 3.60 Å)", "Sc2": "4 Ge (2 at 2.81, 1 at 2.85 and 1 at 3.06 Å), 3 Al (2 at 2.90 and 1 at 3.04 Å) and 6 Sc (2 at 3.43, 2 at 3.56 and 2 at 3.60 Å)", "Al": "2 Ge at 2.55 Å (97° apart) and 7 Sc at 2.86 to 3.04 Å", "Ge": "2 Al at 2.55 Å (97° apart) and 7 Sc at 2.81 to 3.08 Å"}, "shortest_distances_of_other_pairs_Å": {"Al–Al": 3.82, "Ge–Ge": 3.82}, "lowest_mixture_of_other_formulas": [{"formula": "Sc5Ge3", "space_group": "P6_3/mcm", "share_of_atoms": 0.4, "formation_energy_eV_per_atom": -0.919, "structure_is_from": "the Materials Project"}, {"formula": "ScAl2", "space_group": "Fd-3m", "share_of_atoms": 0.338, "formation_energy_eV_per_atom": -0.53, "structure_is_from": "the Materials Project"}, {"formula": "Sc11Al2Ge8", "space_group": "I4/mmm", "share_of_atoms": 0.263, "formation_energy_eV_per_atom": -0.882, "structure_is_from": "the Materials Project"}], "energy_above_that_mixture_meV_per_atom": 83}, "notes_on_the_results": {"notes": ["No lower state came from starting with parallel or opposed spins."]}, "run_times": {"relaxation_and_ground_state": ["The learned potential PET-MAD, first guess at the structure, which DFT may not use (8 atoms): 10 s on 4 vCPUs (AMD EPYC).", "r²SCAN single point, 4 runs (8 atoms): from 13 s (240 k-points, light settings) to 22 s (60 k-points, spin-polarised) on 4 vCPUs (Intel Xeon), summing to 77 s.", "r²SCAN single point, 9 runs: from 7 s to 15 s (both of those: 8 atoms, 240 k-points, spin-polarised, light settings) on 16 vCPUs, summing to 1.7 min.", "r²SCAN relaxation (8 atoms, 240 k-points, 5 steps): 16 s on 16 vCPUs (Intel Xeon).", "r²SCAN single point with band energies (8 atoms, 270 k-points, bands at 391 k-points): 8 s on 16 vCPUs (AMD EPYC).", "Together these used 39 vCPU-minutes."]}}